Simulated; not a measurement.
{"formula": "Nd4Ga2O9", "space_group": "P2_1/c", "property": "relaxed structure and formation energy", "method": {"name": "r²SCAN", "program": "our DFT code", "known_error": "On compounds of trivalent lanthanides with 4f in the core in our tests, it missed measured volumes by 1.5% and five formation enthalpies by 0.1 eV per atom on average. Its competing phases and elements may have used any of our builds. Put on one zero, their energies agreed within 0.13 meV per atom in nine of ten, but about one magnetic run in fifty ended in another state."}, "notes": ["A learned potential took the relaxation's first steps, and DFT finished it. No distortion of lower symmetry was looked for, except any that an order of spins or orbitals brings, so the crystal may be unstable against one.", "The hull is built from a list of measured and predicted phases of these elements, in the same method. Most of those were relaxed by a learned potential and then loosely by DFT, which in a few left the potential's cell as it was.", "A label such as Nd1 counts that element's sites, in the structure's order.", "The formation energy is relative to double hcp Nd, α-Ga and O₂ molecules.", "Our list of phases has no other structure of this formula, so none was compared.", "Nd is calculated as trivalent, with its 4f electrons held in the core, so their moment and levels are left out. Its PAW file is pslibrary's, regenerated with an added f projector that was set by agreement with VASP.", "Holding 4f in the core leaves false steps in formation energy from one lanthanide to the next. In our tests against measurement, and relative to La₂O₃, the sesquioxides in plain r²SCAN are bound too weakly by 0.4 eV for each Pr, 0.25 for Nd and 0.1 for Sm, and too strongly by up to 0.1 for Tb to Er and 0.2 for Tm. Gd's and Lu's, with 4f in the valence, are 0.15 and 0.2 too weak on that scale. The steps are smaller in alloys. The energy above the hull mostly cancels these steps. A frozen 4f shell overstates the lanthanides' contraction. In our r²SCAN tests against measured cells, insulators' volumes were typically 2% too large with Pr or Nd and 1 to 2% too small with Dy to Tm, against 0.5% too large with Y, La or Lu.", "The gap in r²SCAN is usually too narrow, but the 4f levels that are left out, above all Pr's and Tb's, can really lie inside a wide gap, and make the real one narrower still."], "values": {"formation_energy_eV_per_atom": -3.157, "energy_above_hull_meV_per_atom": 14, "band_gap_eV": 4.14, "gap_is_direct": true, "least_direct_gap_eV": 4.14, "density_g_per_cm3": 6.1, "volume_Å3_per_atom": 15.61, "magnetic_order_without_4f_moments": "none", "dimensions_of_bonding": 3, "is_polar": false, "nearest_neighbours_Å": {"Ga–O": 1.81, "Nd–O": 2.31}, "neighbours": {"Nd1 and Nd3": "7 O at 2.34 to 2.73 Å", "Nd2": "8 O (5 at 2.33 to 2.45 and 3 at 2.75 to 3.06 Å) [distorted NdO₈ cube]", "Nd4": "6 O at 2.31 to 2.45 Å", "Ga1 and Ga2": "4 O at 1.81 to 1.87 Å [GaO₄, with angles of 93 to 125°]", "O1": "4 Nd at 2.33 to 2.39 Å", "O2": "2 Ga at 1.86 and 1.87 Å (137° apart) and 2 Nd at 2.45 and 2.46 Å", "O3, O6 and O9": "1 Ga at 1.81 to 1.82 Å and 3 Nd (2 at 2.38 to 2.45 and 1 at 2.75 to 3.06 Å)", "O4, O5 and O7": "1 Ga at 1.84 to 1.85 Å and 3 Nd at 2.31 to 2.73 Å", "O8": "4 Nd at 2.38 to 2.47 Å"}, "shortest_distances_of_other_pairs_Å": {"Nd–Ga": 3.31, "Ga–Ga": 3.46, "Nd–Nd": 3.73}, "lowest_mixture_of_other_formulas": [{"formula": "Nd3GaO6", "space_group": "Cmc2_1", "share_of_atoms": 0.667, "formation_energy_eV_per_atom": -3.293, "structure_is_from": "the Materials Project"}, {"formula": "NdGaO3", "space_group": "Pnma", "share_of_atoms": 0.333, "formation_energy_eV_per_atom": -2.927, "structure_is_from": "the Materials Project"}], "energy_above_that_mixture_meV_per_atom": 14}, "structure": {"cell": {"a": 7.789, "b": 11.02, "c": 11.543, "beta": 109.09}, "sites": [["Nd", "4e", 0.0222, 0.1047, 0.2836], ["Nd", "4e", 0.1653, 0.6232, 0.5699], ["Nd", "4e", 0.3342, 0.1205, 0.9107], ["Nd", "4e", 0.4758, 0.5889, 0.1924], ["Ga", "4e", 0.1552, 0.185, 0.6151], ["Ga", "4e", 0.2833, 0.6879, 0.8728], ["O", "4e", 0.0672, 0.0097, 0.8969], ["O", "4e", 0.0677, 0.7486, 0.8865], ["O", "4e", 0.1385, 0.2294, 0.4605], ["O", "4e", 0.2036, 0.0309, 0.6773], ["O", "4e", 0.2659, 0.7261, 0.2319], ["O", "4e", 0.2812, 0.5282, 0.8333], ["O", "4e", 0.2847, 0.2241, 0.2487], ["O", "4e", 0.4227, 0.0055, 0.1053], ["O", "4e", 0.4266, 0.7346, 0.0242]], "relaxed_in": "r²SCAN", "before_relaxation": {"source": "a calculated one from the Materials Project", "space_group": "P2_1/c", "cell": {"a": 7.818, "b": 11.078, "c": 11.652, "beta": 109}, "sites": [["Nd", "4e", 0.0223, 0.1059, 0.2833], ["Nd", "4e", 0.1641, 0.6233, 0.5682], ["Nd", "4e", 0.3349, 0.12, 0.9111], ["Nd", "4e", 0.4766, 0.5911, 0.1939], ["Ga", "4e", 0.1561, 0.1828, 0.6142], ["Ga", "4e", 0.2839, 0.6855, 0.8738], ["O", "4e", 0.0664, 0.0096, 0.8959], ["O", "4e", 0.0671, 0.7492, 0.8868], ["O", "4e", 0.139, 0.2298, 0.4598], ["O", "4e", 0.203, 0.0274, 0.6754], ["O", "4e", 0.2657, 0.729, 0.2317], ["O", "4e", 0.2838, 0.5243, 0.8375], ["O", "4e", 0.286, 0.227, 0.2493], ["O", "4e", 0.4221, 0.0059, 0.1053], ["O", "4e", 0.426, 0.7356, 0.025]]}}, "notes_on_the_results": {"notes": ["Through its 6 to 8 O, each Nd shares edges with 6 to 9 Nd and 0 to 3 Ga, and corners with 0 to 1 Nd and 0 to 5 Ga. Through its 4 O, each Ga shares edges with 3 Nd, and corners with 5 Nd and 1 Ga (Ga–O–Ga 137°).", "The relaxed crystal is itself among the listed phases, one from the Materials Project, and the Materials Project or the COD lists a sample in its space group.", "No moments survive from a start with parallel spins.", "The band gap is direct, at Γ."]}, "run_times": {"relaxation_and_ground_state": ["The learned potential PET-OMat, first guess at the structure, which DFT may not use (60 atoms): 9 s on 4 vCPUs (Intel Xeon).", "Our DFT code, r²SCAN single point, 2 runs (60 atoms): 40 s (12 k-points, spin-polarised) and 98 s (48 k-points) on 4 vCPUs (Intel Xeon 6975P-C).", "Our DFT code, r²SCAN relaxation (60 atoms, 12 k-points, 7 steps): 6 s on one H100 GPU.", "Our DFT code, r²SCAN single point with band energies (60 atoms, 12 k-points, bands at 58 k-points): 4 s on one H100 GPU.", "Our DFT code, r²SCAN single point with band energies (60 atoms, 12 k-points, bands at 5 k-points): 82 s on 4 vCPUs (Intel Xeon Platinum 8124M).", "Together these used 15 vCPU-minutes and 10 s of an H100."]}}